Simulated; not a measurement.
{"formula": "BaLaCrTiO6", "space_group": "F-43m", "property": "electric field gradients and quadrupole couplings", "method": {"name": "r²SCAN+U (U = 1 eV on Cr and 1.4 eV on Ti)", "program": "dft", "known_error": "In our tests on 74 crystals, none a known magnet or with a U, 83 quadrupole couplings lay typically 10% from the measured ones, but small ones can be far off, and in four salts with nearly degenerate d orbitals Fe's Mössbauer splittings were mostly 1.6 to 3 times too large."}, "notes": ["The gradients are for atoms at rest. Vzz is the tensor's principal value of largest size. A coupling is the size of eQVzz/h, for the isotope's tabulated quadrupole moment Q (Stone, IAEA, INDC(NDS)-0833, 2021).", "The gradients are those of the magnetic state, whose order, uneven filling of the orbitals or slight distortion can give a site a gradient or an asymmetry that the structure's symmetry forbids. Where it makes a site's atoms differ, the largest is given. An NQR line leaves out the hyperfine field of that order, which would split it.", "The remaining notes are on the crystal's structure and ground state.", "In our tests on oxides, the gap in r²SCAN with a U missed measured ones by 0.5 eV on average, and was about as often too wide as too narrow.", "r²SCAN+U can choose the wrong magnetic order, or give one to a crystal that really has none."], "structure": {"cell": {"a": 7.877}, "sites": [["Ba", "4a", 0, 0, 0], ["La", "4b", 0.5, 0.5, 0.5], ["Cr", "4c", 0.25, 0.25, 0.25], ["Ti", "4d", 0.75, 0.75, 0.75], ["O", "24g", 0.5016, 0.25, 0.25]], "relaxed_in": "r²SCAN+U (U = 1 eV on Cr and 1.4 eV on Ti)", "starting_structure": "a calculated one from the Materials Project"}, "values": {"sites": {"Ba": {"Vzz_1e21_V_per_m2": -0.016, "asymmetry": 0.0, "isotope": "137Ba", "quadrupole_coupling_size_MHz": 0.093, "highest_NQR_line_MHz": 0.046}, "La": {"Vzz_1e21_V_per_m2": -0.015, "asymmetry": 0.0, "isotope": "139La", "quadrupole_coupling_size_MHz": 0.077, "highest_NQR_line_MHz": 0.016}, "Cr": {"Vzz_1e21_V_per_m2": 0.054, "asymmetry": 0.0, "isotope": "53Cr", "quadrupole_coupling_size_MHz": 0.195, "highest_NQR_line_MHz": 0.098}, "Ti": {"Vzz_1e21_V_per_m2": -0.028, "asymmetry": 0.0, "isotope": "49Ti", "quadrupole_coupling_size_MHz": 0.168, "highest_NQR_line_MHz": 0.036}, "O": {"Vzz_1e21_V_per_m2": -4.09, "asymmetry": 0.62, "Vzz_axis": "along ⟨110⟩", "isotope": "17O", "quadrupole_coupling_size_MHz": 2.53, "highest_NQR_line_MHz": 0.714}}}, "ground_state": {"method": "r²SCAN+U", "program": "dft", "energy_above_hull_meV_per_atom": 37, "magnetic_order": "antiferromagnetic"}, "notes_on_the_results": {"notes": ["By Löwdin's projections, O's p orbital along the axis of Vzz holds 1.72 electrons, and the two across it 1.64 each on average. These counts move charge from anions to cations, so they compare only between sites with like neighbours, and to about 0.03 electron. In our tests an imbalance of under 0.2 electron followed the gradient poorly."]}, "run_times": {"this_property": ["r²SCAN+U single point with electric field gradients (20 atoms, 216 k-points, spin-polarised): 36 s on 16 vCPUs (AMD EPYC).", "r²SCAN+U single point (20 atoms, 216 k-points, spin-polarised): 43 s on 16 vCPUs (AMD EPYC).", "Together these used 21 vCPU-minutes."]}}